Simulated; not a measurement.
{"formula": "ScVO2(SeO3)2", "space_group": "P2_1/c", "property": "point defect", "of": {"defect": "interstitial H"}, "method": {"name": "r²SCAN supercell at one k-point, searched from several starting structures in PBEsol, corrected for its size, and set against HSE06's band edges", "program": "VASP 6.6.1, with our DFT code for the band edges and the permittivity, and pydefect 0.10.1 for the correction"}, "notes": ["Charges from +1 to −1 were calculated, in a supercell of 96 atoms whose images lie 9.2 Å apart. There, at one mean-value k-point, away from Γ, VASP relaxed eleven defect structures with PBEsol, and then, with r²SCAN, the best at each charge that the defect held. A relaxation stops, often at its first step in the second functional, once it is predicted to gain under 4 meV more in the first or 8 meV in the second, and that gain is counted. One that runs out of steps may have up to 50 meV left. The size correction (after Kumagai and Oba) uses a static permittivity of 7.0 to 10.4 by axis.", "Only its likeliest places were calculated, so a lower one may have been missed. Only the nearest neighbours are listed, so longer bonds may be left out. In such a compound of V, HSE06's gap may be too wide as well as too narrow, and the levels' depths err with it. The edges' error also passes into the formation energies of charged states, and of those with a shallow or localised carrier.", "The remaining notes are on the crystal's structure and ground state.", "A real form can lie above another if it is made at high pressure or temperature. DFT can also misrank two forms, as r²SCAN puts rutile above anatase, and hcp Co above bcc.", "In our tests on thirteen oxides of pentavalent V, the gap in r²SCAN was from 13% narrower than the measured one to 30% wider, and more often wider."], "caution": "Some of these results are doubtful; see the notes after them.", "structure": {"cell": {"a": 6.621, "b": 15.919, "c": 6.683, "beta": 92.87}, "sites": [["Sc", "4e", 0.0584, 0.1983, 0.3555], ["V", "4e", 0.3314, 0.0166, 0.3152], ["Se", "4e", 0.0417, 0.1049, 0.851], ["Se", "4e", 0.4338, 0.684, 0.9731], ["O", "4e", 0.0247, 0.1766, 0.0361], ["O", "4e", 0.07, 0.1818, 0.6776], ["O", "4e", 0.1205, 0.0688, 0.3676], ["O", "4e", 0.2088, 0.5809, 0.6926], ["O", "4e", 0.2511, 0.6836, 0.1374], ["O", "4e", 0.37, 0.2177, 0.3828], ["O", "4e", 0.4242, 0.0618, 0.1301], ["O", "4e", 0.4956, 0.5723, 0.9694]], "relaxed_in": "r²SCAN", "starting_structure": "a measured one from the Crystallography Open Database"}, "values": {"host_band_gap_eV": 3.96, "stable_charges": [1, 0], "transition_levels": [{"charges": "+1/0", "above_valence_band_eV": 2.04, "below_conduction_band_eV": 1.92}], "formation_energy_with_fermi_level_at_valence_band_top_eV": {"+1": -1.52, "0": 0.52, "-1": 5.14}, "formation_energy_with_fermi_level_in_mid_gap_eV": 0.46, "growth_for_these_energies": {"favours_the_defect": "most", "chemical_potentials_from_elements_at_0_K_eV": {"H": -1.01}, "in_equilibrium_with": ["elemental Se", "solid ScV₃O₉ from Alexandria", "solid V₂O₃(SeO₃)₂ from the Materials Project", "solid Sc₂(SeO₃)₃·3H₂O from the Materials Project"]}, "unpaired_electrons": {"+1": 0, "0": 1}, "capture_of_a_carrier": {"charge_before": 0, "captures": "hole", "zero_phonon_line_eV": 2.04, "relaxation_energy_eV": 0.9, "mean_phonon_energy_meV": 86, "huang_rhys_factor": null, "classical_barrier_to_nonradiative_capture_eV": 0.36, "emission_peak_if_radiative_eV": 1.14, "emission_width_at_300_K_eV": 0.68}}, "ground_state": {"method": "r²SCAN", "program": "our DFT code", "energy_above_hull_meV_per_atom": 7, "magnetic_order": "none"}, "notes_on_the_results": {"notes": ["Aligned by the mean electrostatic potential, HSE06's valence-band top lies 0.57 eV below r²SCAN's, and its conduction-band bottom 0.64 eV above r²SCAN's, whose gap is 2.75 eV with the supercell's settings. Unless it is said below, a deep level stays put while those edges move, so its depth changes by that edge's shift.", "At a charge of +1, it has 1 O at 1.01 Å. At a charge of 0, with one unpaired electron and 86% of the atoms' spin on one V, it has 1 O at 0.97 Å.", "At a charge of −1 it or the atoms near it can rearrange, but the best such structure that was found misses being stable by 0.66 eV where it comes nearest: it has 1 Se at 1.55 Å.", "From H₂ gas at 1000 K and 1 bar, whatever else that would form, H⁺ costs −1.82 eV with the Fermi level at the valence-band top.", "At a charge of 0 the defect can capture a hole from the valence-band top, which frees 2.04 eV. The atoms then move, by 4.9 amu^½ Å in mass-weighted distance, and give 0.90 eV to phonons, so the emission peaks at 1.14 eV. Of that relaxation, 0.23 eV is the correction for the cell's size, mostly for the ions' polarisation beyond it. The motion and its forces are only those within the cell. By the forces that set off that motion, the phonons' mean energy is 86 meV, and so the Huang–Rhys factor is 11. That makes the band 0.65 eV wide at half its height in the cold, and 0.68 eV at 300 K. The two states' parabolas cross 0.36 eV up, which is the classical barrier to capture without light. Any error in HSE06's gap passes into these energies. Stiff modes rule the phonons' mean energy, and far softer ones the atoms' motion, so that Huang–Rhys factor can't be trusted. The hole is taken from its band's edge, though by this method it first traps itself in this crystal, by 0.47 eV, which would lower the zero-phonon line by as much. In our tests in GaN, this method's emission peaks were 0.15 to 0.9 eV too low.", "H₂ and O₂ are taken as no richer than at 1000 K and 1 bar, and all else is at 0 K. Steam and hydrogen's other gaseous compounds are counted only as solids at 0 K, so in a crystal that hydrogen reduces easily the true formation energy is higher. With the Fermi level less than 1.52 eV above the valence-band top its energy is below zero, so it would form until it had pushed the Fermi level back.", "The remaining notes are on the crystal's structure and ground state.", "The crystal lies 7 meV per atom above another structure of this formula, a measured one (COD 4336278) in space group P2_1/c too but with its atoms arranged differently."], "on_the_method": {"known_error": "This sort of defect wasn't checked systematically, but donors' levels deeper than 0.1 eV were 0.4 eV from measured ones on average, and anion vacancies' 0.6 eV; formation energies were 0.5 eV off for Schottky and Frenkel pairs, nearly all in halides, and a like calculation of neutral oxygen vacancies was 0.8 eV off."}}, "run_times": {"this_property": ["Our DFT code, r²SCAN single point (48 atoms, 16 k-points): 14 s on 16 vCPUs (AMD EPYC).", "Our DFT code, HSE06 single point with band energies (48 atoms, 16 k-points, bands at 1 k-point): 7.8 min on 32 vCPUs (AMD EPYC).", "Our DFT code, r²SCAN single point with band energies (48 atoms, 30 k-points, bands at 4 k-points): 20 s on 16 vCPUs (AMD EPYC).", "Our DFT code, r²SCAN DFPT Γ-point phonons, permittivity and Born charges with their ground state (48 atoms, 24 k-points, further k-points of its own for the field's response): 5.2 min on 16 vCPUs (AMD EPYC).", "pydefect, finite-size charge corrections, 13 runs: 2 to 4 s each on 4 vCPUs, summing to 40 s.", "Its runs, timed or not, include those on the perfect crystal, and any on an element, but not those behind its hull of competing phases."]}}